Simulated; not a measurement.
{"formula": "Mn3Al9Si", "space_group": "P6_3/mmc", "property": "dilute substitutional solute", "of": {"solute": "Mg"}, "method": {"name": "r²SCAN supercell, relaxed in a fixed cell and corrected for its strain", "program": "dft", "known_error": "In pure non-magnetic metals, plain r²SCAN missed 22 measured heats of solution by 0.13 eV on average and up to 0.5, 32 changes of volume by 0.6 Å³ and up to 3.8, with transition metals' the worst, and 18 bindings with a vacancy by 0.07 eV and up to 0.2, and all three heats at saturation were 0.3 to 0.7 eV too high; no compound was checked; no magnet was checked in this functional."}, "notes": ["One atom of Mg took the place of one of Al or Mn or Si in a ferromagnetic supercell of 78 atoms that repeats every 10.7 Å, and the atoms were relaxed in the fixed cell. Each of four unlike sites was calculated.", "An element's sites are numbered in the order in which the structure lists them.", "The remaining notes are on the crystal's structure and ground state.", "r²SCAN can give a metal moments that are too large, or that the real one lacks, and can choose the wrong order."], "structure": {"cell": {"a": 7.47, "c": 7.677}, "sites": [["Mn", "6h", 0.1166, 0.2332, 0.25], ["Al", "6h", 0.4574, 0.9148, 0.25], ["Al", "12k", 0.2026, 0.4052, 0.562], ["Si", "2a", 0, 0, 0]], "relaxed_in": "r²SCAN", "starting_structure": "a calculated one from the Materials Project"}, "values": {"replaces": "Al", "site": ["Al", "12k", 0.2026, 0.4052, 0.562], "heat_of_solution_from_its_element_eV": 0.22, "chemical_potential_of_the_replaced_atom_for_that_heat_from_its_element_eV": -0.12, "heat_of_solution_at_saturation_eV": 0.37, "change_of_volume_Å3_per_solute_atom": 4.8}, "ground_state": {"method": "r²SCAN", "program": "dft", "energy_above_hull_meV_per_atom": 0, "magnetic_order": "ferromagnetic"}, "notes_on_the_results": {"notes": ["Its heat of solution on Al2 is 0.22 eV, counted from hcp Mg (space group P6_3/mmc). That is for the growth of the host that favours the solute most, with a chemical potential, counted from the element at 0 K, of −0.12 eV for Al, in equilibrium with solid MnAlSi from our own calculations and solid Mn₃Al₅ from Alexandria. The heat would be 0.67 eV on Al1, 1.26 eV on Mn and 1.78 eV on Si, in the growth that favours each. So those differences needn't be site preferences. The Mg prefers the site of Al2 to that of Mn by 1.50 eV where the host is grown poorest in Al, the site of Al2 to that of Mn by 0.91 eV where it is poorest in Mn, and the site of Al2 to that of Mn by 1.44 eV where it is poorest in Si. At saturation the heat on Al2 is 0.37 eV, with chemical potentials, counted from the elements at 0 K, of −0.12 eV for Mg and −0.10 eV for Al, in equilibrium with solid Mn₃Al₁₀ from the Materials Project, solid Mg₂Si from the Materials Project and solid Mn₃Al₅ from Alexandria. That heat depends on how stable solid Mn₃Al₅ really is, for which only a predicted structure was used. The higher the heat at saturation, the less dissolves.", "With the Mg on Al2, relaxing moves the nearest atoms: 3 Mn by 0.04 Å outwards; 1 Si by 0.02 Å inwards; 9 Al by 0.03 Å outwards on average. The Mg ends 0.12 Å off the site, and as nearest neighbours has 3 Mn at 2.75 to 2.80 Å, 1 Si at 2.76 Å and 9 Al at 2.80 to 2.91 Å. By the cell's stress and the host's bulk modulus, each atom of Mg would swell the crystal by 4.8 Å³, or 33% of a mean atom's volume. The Mg has next to no moment. It leaves the crystal's net moment as it is.", "On Al1 the Mg would change the volume by +5.7 Å³, and has 2 Mn at 2.53 Å and 10 Al at 2.78 to 2.91 Å. On Mn it would change the volume by +9.2 Å³, and has 2 Si at 2.54 Å, 8 Al at 2.56 to 2.79 Å and 2 Mn at 2.58 Å. On Si it would change the volume by +10.4 Å³, and has 6 Mn at 2.52 Å and 6 Al at 2.68 Å.", "No site between the atoms was calculated. Each cell was relaxed again after the Mg had been pushed 0.3 Å off its place, so that no symmetry could hold it. That gained no more than 0.02 eV. A lower form may still have been missed. Zero-point motion and the entropy of vibrations are left out."]}, "run_times": {"this_property": ["Choice of a supercell: 2 s on 16 vCPUs (AMD EPYC).", "r²SCAN single point (26 atoms, 525 k-points, spin-polarised): 10 s on one H100 GPU.", "r²SCAN single point, 6 runs (spin-polarised): from 1.9 min to 8.9 min (both of those: 78 atoms, 175 k-points) on 16 vCPUs (AMD EPYC), summing to 28 min.", "r²SCAN relaxation in a fixed cell, 12 runs (78 atoms, 3×3×3 k-mesh, spin-polarised): from 42 s to 3.0 min (both of those: 4 steps) on 16 vCPUs (AMD EPYC), summing to 25 min.", "Together these used 14 vCPU-hours and 10 s of an H100.", "Its runs, timed or not, include those on the perfect crystal, but not any shared ones behind its elements' energies and its competing phases."]}}